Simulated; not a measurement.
{"formula": "HfO2", "space_group": "P4_2/nmc", "property": "point defect", "of": {"defect": "interstitial P"}, "method": {"name": "r²SCAN supercell at one k-point, searched from several starting structures in PBEsol, corrected for its size, and set against HSE06's band edges", "program": "VASP 6.6.1, with our DFT code for the band edges and the permittivity, and pydefect 0.10.1 for the correction", "known_error": "This sort of defect wasn't checked systematically, but donors' levels deeper than 0.1 eV were 0.4 eV from measured ones on average, and anion vacancies' 0.6 eV; formation energies were 0.5 eV off for Schottky and Frenkel pairs, nearly all in halides, and a like calculation of neutral oxygen vacancies was 0.8 eV off."}, "notes": ["Charges from +5 to −3 were calculated, in a supercell of 60 atoms whose images lie 9.5 Å apart. There, at one mean-value k-point, away from Γ, VASP relaxed 29 defect structures with PBEsol, and then, with r²SCAN, the best at each charge that the defect held. A relaxation stops, often at its first step in the second functional, once it is predicted to gain under 4 meV more in the first or 8 meV in the second, and that gain is counted. One that runs out of steps may have up to 50 meV left. The size correction (after Kumagai and Oba) uses a static permittivity of 17 to 174 by axis.", "Each charge's spin was chosen at a k-point that splits degenerate levels, and in PBEsol unless another came close there, so a higher one may be the true one. Only its likeliest places were calculated, so a lower one may have been missed. Only the nearest neighbours are listed, so longer bonds may be left out.", "The remaining notes are on the crystal's structure and ground state.", "The gap in r²SCAN is typically 20 to 30% too narrow, by our tests."], "caution": "Some of these results are doubtful; see the notes after them.", "values": {"stable_charges": null, "transition_levels": null, "formation_energy_with_fermi_level_at_valence_band_top_eV": null, "formation_energy_with_fermi_level_in_mid_gap_eV": null}, "structure": {"origin_choice": 2, "cell": {"a": 3.577, "c": 5.203}, "sites": [["Hf", "2a", 0.75, 0.25, 0.75], ["O", "4d", 0.25, 0.25, 0.0539]], "relaxed_in": "r²SCAN", "starting_structure": "a calculated one from the Materials Project"}, "ground_state": {"method": "r²SCAN", "program": "our DFT code", "energy_above_hull_meV_per_atom": 48, "magnetic_order": "none"}, "notes_on_the_results": {"notes": ["The band edges are HSE06's, by our DFT code, 6.4 eV apart. Aligned by the mean electrostatic potential, HSE06's valence-band top lies 0.68 eV below r²SCAN's, and its conduction-band bottom 0.44 eV above r²SCAN's, whose gap is 5.25 eV with the supercell's settings. These values leave out spin–orbit coupling, which hardly changes the ground state's gap. Unless it is said below, a deep level stays put while those edges move, so its depth changes by that edge's shift.", "The defect's levels aren't settled, since at a charge of +2, +1 and −3 the whole cell rearranged. Started from the same rearrangement, the perfect supercell gains nothing that matters in PBEsol, so the rearrangement is the defect's own, and reaches too far for this cell.", "The study goes on without counting those runs of the defect, so none of the numbers below is settled. That leaves no calculated state at a charge of −3, though one there may be stable. It may lie far lower, so any formation energy below may be far too high, and any charge beyond those that were calculated is a guess. As the Fermi level rises through the gap, the defect's charge goes from +5 to +3, then −1, then −2. (+5/+3) lies 3.34 eV above the valence-band top and 3.03 eV below the conduction-band bottom. It takes more than one electron at once (negative U), and there the charge +4 lies 1.49 eV higher. (+3/−1) lies 4.00 eV above the valence-band top and 2.37 eV below the conduction-band bottom. It takes more than one electron at once (negative U), and there the charge +2 lies 1.73 eV higher, +1 lies 0.70 eV higher and 0 lies 0.76 eV higher. (−1/−2) lies 4.57 eV above the valence-band top and 1.80 eV below the conduction-band bottom.", "At a charge of −2, with one unpaired electron and 55% of the atoms' spin on one P and one O, it has 1 O at 2.09 Å and 3 Hf at 2.44 Å, and one O atom has moved 1.2 Å away from it. At a charge of −1, it has 1 O at 1.71 Å, and 2 O atoms have moved 0.7 to 0.9 Å away from it. At a charge of +3, it has 3 O at 1.57 to 1.65 Å, and one Hf atom has moved 1.6 Å away from it. At a charge of +5, it has 6 O at 1.66 to 1.74 Å, and one Hf atom has moved 0.8 Å away from it.", "Formation energy, not settled: 3.45 eV with the Fermi level in mid-gap (−12.47 eV at the valence-band top and 2.04 eV at the conduction-band bottom), under the conditions of growth that favour the defect most, with a chemical potential, counted from the element at 0 K, of 0.00 eV for P, in equilibrium with elemental P. Where the energy is below zero, the defect would form until it had moved the Fermi level.", "At a charge of −2 the defect can capture a hole from the valence-band top, which frees 4.57 eV. Its luminescence isn't settled, since its levels aren't, so these numbers are only for information. The atoms then move, by 4.3 amu^½ Å in mass-weighted distance, and give 1.59 eV to phonons, so the emission peaks at 2.98 eV. Of that relaxation, 0.42 eV is the correction for the cell's size, mostly for the ions' polarisation beyond it. The motion and its forces are only those within the cell. By the forces that set off that motion, the phonons' mean energy is 51 meV, and so the Huang–Rhys factor is 31. That makes the band 0.67 eV wide at half its height in the cold, and 0.77 eV at 300 K. The two states' parabolas cross 1.4 eV up, which is the classical barrier to capture without light. Any error in HSE06's gap passes into these energies.", "At a charge of +3, +2, +1, −1 and −3 at least one starting structure didn't settle, or rearranged the whole cell, and is left out. At a charge of +5 the correction for the cell's size is 1.9 eV. It takes the charge as a point, and hasn't been tested here at so high a charge, so what rests on that state is less sure than usual. Not every starting structure settled in the search for a distortion that traps an electron at a charge of +3, so a lower state at a charge of +2 may have been missed.", "These further numbers aren't settled. States at a charge of +2, +1 and −3 aren't counted, since the whole cell rearranged. If they are counted, then by r²SCAN's own states, at +5, +4, +3, +2, +1, 0, −1, −2 and −3, (+3/−3) lies 2.38 eV below the conduction-band bottom, the uncounted state at a charge of +2 misses being stable by 1.04 eV and the uncounted state at a charge of +1 misses being stable by 0.27 eV.", "No functional gave this defect settled charges or levels, so there are none to compare.", "The remaining notes are on the crystal's structure and ground state.", "The crystal lies 48 meV per atom above another structure of this formula, a measured one (COD 1528988) in space group P2_1/c."]}, "run_times": {"this_property": ["Our DFT code, r²SCAN single point (6 atoms, 150 k-points): 5 s on 4 vCPUs (AMD EPYC).", "Our DFT code, HSE06 single point with band energies (6 atoms, 72 k-points, bands at 3 k-points): 16 s on 16 vCPUs (AMD EPYC).", "Our DFT code, r²SCAN single point with band energies (6 atoms, 256 k-points, bands at 4 k-points): 7 s on 4 vCPUs (AMD EPYC).", "Our DFT code, r²SCAN DFPT Γ-point phonons, permittivity and Born charges with their ground state (6 atoms, 150 k-points, further k-points of its own for the field's response): 28 s on 4 vCPUs (AMD EPYC).", "pydefect, finite-size charge corrections, 47 runs: 2 to 3 s each on 4 vCPUs, summing to 1.9 min.", "Its runs, timed or not, include those on the perfect crystal, and any on an element, but not those behind its hull of competing phases."]}}